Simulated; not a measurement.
{"formula": "BaNp2F11", "space_group": "Ima2", "property": "Mössbauer parameters", "of": {"nucleus": "237Np"}, "method": {"name": "r²SCAN", "program": "dft", "known_error": "In our tests its isomer shifts missed 6 measured ones by 6 mm/s on average, of a range of 92."}, "notes": ["The parameters are for atoms at rest. They are calculated with harder PAW data than usual. Velocities are for the γ ray of 59.54 keV. They are calculated without the U, on the structure and in the magnetic order that r²SCAN+U gave. The coupling is eQVzz, for the ground level's tabulated quadrupole moment Q of +3886 mb (Stone, IAEA, INDC(NDS)-0833, 2021). A site's number counts its element's sites in the structure's order.", "The isomer shift is against NpAl₂, from the density at the nucleus by a straight line that is fitted to the measured shifts of 6 sites. So few sites, of which only one is in a metal, make the known error itself unsure. The one of Np(VI) was missed by 16 mm/s when it was left out of the fit. We haven't compared this nucleus's calculated couplings with measured ones.", "Spin–orbit coupling is left out, which can move the gradients at and beside Np. In our tests it moved some heavy elements' by next to nothing, and Bi's in Bi₂Se₃ by over half.", "The gradients are those of the magnetic state, whose order, uneven filling of the orbitals or slight distortion can give a site a gradient or an asymmetry that the structure's symmetry forbids.", "The remaining notes are on the crystal's structure and ground state.", "The ground state's moments on neptunium are the spins alone, without the orbital moments that spin–orbit coupling brings. The real moments on neptunium, and their order, may be quite different, or they may vanish.", "The ground state's two gaps alone don't show whether spin–orbit coupling has inverted the bands.", "With spin–orbit coupling a gap in r²SCAN+U is usually too narrow, unless the bands are inverted, so it needn't be nearer the real one than the gap without.", "r²SCAN+U can choose the wrong magnetic order, or give one to a crystal that really has none.", "With a U, an order of the f orbitals can distort a crystal far more than it really does."], "caution": "The crystal's structure or ground state is in some doubt; see the notes after the results.", "structure": {"cell": {"a": 12.212, "b": 8.495, "c": 10.698}, "sites": [["Ba", "4a", 0, 0, 0], ["Np", "4b", 0.25, 0.1406, 0.3268], ["Np", "4b", 0.25, 0.6481, 0.1857], ["F", "4b", 0.25, 0.0063, 0.5078], ["F", "4b", 0.25, 0.1407, 0.7299], ["F", "4b", 0.25, 0.6274, 0.7977], ["F", "8c", 0.1185, 0.5876, 0.3117], ["F", "8c", 0.1257, 0.093, 0.2004], ["F", "8c", 0.1264, 0.7288, 0.5807], ["F", "8c", 0.1287, 0.2482, 0.432]], "relaxed_in": "r²SCAN+U (U = 1 eV on Np)", "starting_structure": "a calculated one from the Alexandria database"}, "values": {"sites": {"Np1": {"isomer_shift_mm_per_s": -36, "quadrupole_coupling_mm_per_s": null}, "Np2": {"isomer_shift_mm_per_s": -8, "quadrupole_coupling_mm_per_s": null}}, "mean_isomer_shift_mm_per_s": -22}, "ground_state": {"method": "r²SCAN+U", "program": "dft", "energy_above_hull_meV_per_atom": 11, "magnetic_order": "ferromagnetic", "kind_of_order_is_decided_in_this_method": false}, "notes_on_the_results": {"notes": ["At Np1 the calculation gives a quadrupole coupling eQVzz of +27.17 mm/s, from Vzz = +13.9 along a and η = 0.91, with Vzz in 10²¹ V/m².", "At Np2 the calculation gives a quadrupole coupling eQVzz of +46.42 mm/s, from Vzz = +23.7 towards a neighbouring F and η = 0.49, with Vzz in 10²¹ V/m².", "No quadrupole coupling is given as a value, since the f shell may be partly filled, and this calculation can't be relied on for which of its orbitals are filled.", "No hyperfine field is given, since at Np it usually comes mostly from the 5f electrons' orbital moment, which needs spin–orbit coupling.", "The remaining notes are on the crystal's structure and ground state.", "The crystal's relaxation began in space group Ibam with 28 atoms in the primitive cell, and didn't keep that symmetry.", "The magnetic order is undecided, since the lowest states are too close to rank with confidence.", "The electrons with a U may settle in several states, and this is the lowest that a search found in this cell."]}, "run_times": {"this_property": ["r²SCAN single point, 2 runs (28 atoms, spin-polarised): 77 s (3×3×3 k-mesh) and 2.8 min (75 k-points) on 16 vCPUs (Intel Xeon).", "r²SCAN single point with electric field gradients (28 atoms, 75 k-points, spin-polarised, 800 eV cutoff): 7.4 min on 16 vCPUs (Intel Xeon).", "Together these used 3.1 vCPU-hours."]}}